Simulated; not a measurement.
{"formula": "TiNiSb", "space_group": "F-43m", "property": "each d shell's own U and V, and the gap and moments with them", "method": {"name": "linear response for U and V in r²SCAN, starting from the crystal as relaxed in r²SCAN", "program": "dft", "settings": {"element": "Ti"}, "run_in": "r²SCAN+U+V", "in_general": "U, the repulsion within a d shell, and V, that with the ligands' p shells, come from their occupations' response to shifted levels, self-consistently in r²SCAN, on the ground state's structure and magnetic order. A U belongs to its functional and orbitals, here the 2+ ions'. Gaps missed measured ones by 0.4 eV on average in chlorides, bromides and chalcogenides, and 1 in oxides. MnF₂'s is over 3 eV too narrow. The DFT code calculates the states, their responses and each U and V. Our own scripts take means, gaps and orbitals' shares from its outputs, and the middle of any V that it gives only as a range."}, "caution": "Some of these results are doubtful; see the notes after them.", "structure": {"cell": {"a": 5.917}, "sites": [["Ti", "4a", 0, 0, 0], ["Ni", "4c", 0.25, 0.25, 0.25], ["Sb", "4b", 0.5, 0.5, 0.5]], "relaxed_in": "r²SCAN", "starting_structure": "a measured one from the Crystallography Open Database"}, "values": {"mean_U_by_linear_response_in_r²SCAN_in_eV": null, "mean_V_to_the_ligands_by_linear_response_in_r²SCAN_in_eV": null, "band_gap_by_r²SCAN+U+V_in_eV": null, "band_gap_by_r²SCAN+U_with_its_own_U_and_no_V_in_eV": null, "largest_moment_of_an_atom_by_r²SCAN+U+V_in_μB": null}, "notes_on_the_results": {"notes": ["Linear response in the DFT code, in r²SCAN, gives this crystal no U. With a first guess of U, 7.3 eV on Ni and 6 eV on Ti, the lowest state that was found in this cell has moments, and a gap of under 0.3 eV or none. In our tests the response of a magnetic metal seldom gave a sound U."], "on_the_method": {"caveats": ["In our tests the response of a magnetic metal seldom gave a sound U."]}}, "run_times": {"this_calculation": ["r²SCAN+U+V ground-state search (6 atoms, 32 k-points, spin-polarised): 2.3 min on 32 vCPUs (Intel Xeon)."]}}